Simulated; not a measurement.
{"formula": "Mn2In2O7", "space_group": "Fd-3m", "property": "surface energy and band edges", "of": {"face": "(1 1 0)", "termination": "half a plane of MnIn, with 2 O at 0.30 Å beneath it as cut"}, "method": {"name": "r²SCAN+U (U = 1.7 eV on Mn) on a slab, with HSE06 for the band edges that are marked so", "program": "dft", "known_error": "Magnets with a gap are untested, and on ten faces of other crystals ionisation energies were on average 0.8 eV too low in r²SCAN and 0.4 eV off in HSE06, and up to 1.7 and 1.1 too low. No slab in those tests had a U."}, "notes": ["The slab was started in the crystal's magnetic order, and no other was tried at the face.", "The band edges are the crystal's own, and leave out the face's states in the gap.", "The moments are sizes, for each element's outermost atoms, however deep those lie. Each is within a sphere whose radius is about 0.4 of its atom's shortest bond, so a change in that bond at the face changes the value by that alone.", "The cut leaves half of one plane on each side, and a face that ends in a whole plane can have very different values.", "The cut breaks 23.9 In–O (2.11 to 2.38 Å) and 9.0 Mn–O (1.89 Å) bonds per nm², for the two new faces together.", "With a U, the d or f electrons at a face may have several states, and no other was sought.", "The slab is bare and stoichiometric. A learned potential (PET-OMat) chose its cut and starting positions, from which r²SCAN+U relaxed it, with its middle held. A reconstruction may have been missed.", "The remaining notes are on the crystal's structure and ground state.", "In our tests on oxides, the gap in r²SCAN with a U missed measured ones by 0.5 eV on average, and was about as often too wide as too narrow.", "r²SCAN+U can choose the wrong magnetic order, or give one to a crystal that really has none."], "caution": "Some of these results are doubtful; see the notes after them.", "values": {"surface_energy_J_per_m2": 2.1, "ionisation_energy_eV": 6.24, "electron_affinity_eV": 4.45, "ionisation_energy_hse06_eV": 6.83, "electron_affinity_hse06_eV": 4.19, "gap_at_face_eV": 1.24, "filled_surface_states_above_valence_top_eV": 0.54, "tensile_surface_stress_averaged_over_directions_N_per_m": -0.8, "outer_atoms_move_out_from_slab_middle_A": {"Mn": -0.43, "In": -0.18}, "moment_within_spheres_of_topmost_atoms_μB": {"Mn": 2.37}, "their_moment_within_spheres_in_the_crystal_μB": {"Mn": 2.68}}, "structure": {"origin_choice": 2, "cell": {"a": 9.734}, "sites": [["Mn", "16c", 0, 0, 0], ["In", "16d", 0.5, 0.5, 0.5], ["O", "8b", 0.375, 0.375, 0.375], ["O", "48f", 0.3309, 0.125, 0.125]], "relaxed_in": "r²SCAN+U (U = 1.7 eV on Mn)", "starting_structure": "a calculated one from the Materials Project", "slab": {"atoms": 110, "thickness_A": 17.2, "surface_cell": {"a": 6.88, "b": 9.73, "gamma": 90.0}}}, "ground_state": {"method": "r²SCAN+U", "program": "dft", "energy_above_hull_meV_per_atom": 0, "magnetic_order": "ferromagnetic"}, "notes_on_the_results": {"notes": ["Another cut of this face, which the learned potential puts about as low or lower, wasn't calculated to the end or failed a check.", "The remaining notes are on the crystal's structure and ground state.", "The gap depends on the magnetic order: on the k-points of the final runs in r²SCAN+U, an order with opposed spins at +12.9 meV per Mn has a gap about 0.4 eV wider than the given order's."]}, "run_times": {"this_property": ["The learned potential PET-OMat, first guess at the structure, which DFT may not use (22 atoms): 7 s on 4 vCPUs (Intel Xeon).", "The learned potential PET-OMat, screening and relaxations of candidate slabs, 6 runs: from 8 s (at most 96 atoms) to 5.4 min (at most 200 atoms, 4 faces) on 16 vCPUs, summing to 13 min.", "r²SCAN+U single point, 8 runs (spin-polarised): from 13 s (22 atoms, 45 k-points) to 6.7 min (22 atoms, 768 k-points) on 4 vCPUs, summing to 16 min.", "r²SCAN+U single point, 8 runs (spin-polarised): from 6 s (66 atoms, 64 k-points, cell with vacuum) to 68 s (132 atoms, 40 k-points, cell with vacuum) on one H100 GPU, summing to 3.3 min.", "r²SCAN+U single point, 8 runs (spin-polarised): from 33 s (66 atoms, 4 k-points, cell with vacuum) to 13 min (110 atoms, 32 k-points, cell with vacuum) on 16 vCPUs (AMD EPYC), summing to 24 min.", "r²SCAN+U single point, 4 runs (spin-polarised, cell with vacuum): from 5.6 min (132 atoms, 6 k-points) to 22 min (132 atoms, 40 k-points) on 32 vCPUs, summing to 67 min.", "r²SCAN+U relaxation in a fixed cell, 4 runs (spin-polarised, cell with vacuum): from 91 s (66 atoms, 6 k-points, 6 steps) to 33 min (110 atoms, 18 k-points, 14 steps) on 16 vCPUs (AMD EPYC), summing to 46 min.", "r²SCAN+U relaxation in a fixed cell (176 atoms, 18 k-points, spin-polarised, cell with vacuum, 8 steps): 19 min on 32 vCPUs (AMD EPYC).", "r²SCAN+U single point with band energies (176 atoms, 32 k-points, bands at 15 k-points, spin-polarised, cell with vacuum): 26 min on 32 vCPUs (AMD EPYC).", "r²SCAN+U single point with band energies (22 atoms, 3×3×3 k-mesh, bands at 1 k-point, spin-polarised): 8 s on 4 vCPUs (Intel Xeon 6975P-C).", "r²SCAN+U single point with band energies (110 atoms, 9 k-points, bands at 14 k-points, spin-polarised, cell with vacuum): 4.3 min on 16 vCPUs (AMD EPYC).", "HSE06 single point with band energies (22 atoms, 3×3×3 k-mesh, bands at 1 k-point, spin-polarised): 21 s on 16 vCPUs (AMD EPYC).", "HSE06 single point (110 atoms, 9 k-points, spin-polarised, cell with vacuum): 2.8 h on 32 vCPUs (AMD EPYC).", "HSE06 single point (66 atoms, 4 k-points, spin-polarised, cell with vacuum): 3.0 min on 16 vCPUs (AMD EPYC).", "Together these used 174 vCPU-hours and 3.3 min of an H100.", "These runs were for 7 cuts of its faces together."]}}